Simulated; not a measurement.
{"formula": "Sr3Pd2Ag4", "space_group": "C2/m", "property": "Bader charges", "method": {"name": "r²SCAN, with Bader's analysis of the density", "program": "our DFT code", "known_error": "In our tests on over 100 crystals, our DFT code's and VASP's mean charges of an element differed by 0.01 e in the median, and by about 0.3 e at most, in perchlorates, where our DFT code's match a calculation with all the electrons."}, "notes": ["A Bader charge is not an oxidation state: in a salt it's usually smaller, and in an alloy it also counts how the atoms share the space.", "Our own script averages the atoms' charges, and gives any maximum of the density on a bond between two like atoms of a non-metal or metalloid to those atoms.", "Electrons between the atoms, as in an electride, count as an atom's unless the density has a maximum there."], "values": {"mean_charges_e": {"Sr": 1.4, "Pd": -0.95, "Ag": -0.58}, "mean_basin_volumes_Å3": {"Sr": 19.8, "Pd": 29.1, "Ag": 27.5}}, "structure": {"cell": {"a": 11.462, "b": 4.655, "c": 9.029, "beta": 108.9}, "sites": [["Sr", "2a", 0, 0, 0], ["Sr", "4i", 0.3256, 0, 0.3449], ["Pd", "4i", 0.3966, 0, 0.7275], ["Ag", "4i", 0.0446, 0, 0.3782], ["Ag", "4i", 0.2785, 0, 0.9405]], "relaxed_in": "r²SCAN", "starting_structure": "a calculated one from the Alexandria database"}, "ground_state": {"method": "r²SCAN", "program": "our DFT code", "energy_above_hull_meV_per_atom": 41, "magnetic_order": "none"}, "run_times": {"this_property": ["Our DFT code, r²SCAN single point with Bader charges (9 atoms, 480 k-points): 18 s on 16 vCPUs (AMD EPYC)."]}}